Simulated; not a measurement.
{"formula": "MoSeS", "space_group": "P-6m2", "property": "self-trapping of a carrier as a small polaron", "of": {"carrier": "electron"}, "method": {"name": "r²SCAN+rVV10 supercell at one k-point, searched from several distortions in PBEsol, with the carrier's self-interaction avoided by taking its energy from an orbital of the distorted, neutral cell and its forces from a run with a twentieth of it", "program": "VASP 6.6.1, with our DFT code for the permittivities", "known_error": "In 34 cases in oxides and halides, of which only three were free holes, it agreed with measurement on whether a carrier traps itself."}, "notes": ["A starting distortion around a single atom was calculated for Mo, and for no other element."], "caution": "The crystal's structure or ground state is in some doubt; see the notes after the results.", "values": {"trapping_energy_eV": 0.0}, "structure": {"cell": {"a": 3.237, "c": 12.766}, "sites": [["Mo", "1a", 0, 0, 0], ["Mo", "1d", "1/3", "2/3", 0.5], ["Se", "2g", 0, 0, 0.3683], ["S", "2h", "1/3", "2/3", 0.1204]], "relaxed_in": "r²SCAN+rVV10", "starting_structure": "a calculated one from the Alexandria database"}, "ground_state": {"method": "r²SCAN+rVV10", "program": "our DFT code", "energy_above_hull_meV_per_atom": 13, "magnetic_order": "none"}, "notes_on_the_results": {"notes": ["The supercell has 54 atoms, and its images lie 9.7 Å apart. In that cell, at one mean-value k-point, away from Γ, VASP relaxed three starting distortions with PBEsol, in which none bound the electron, and then the likeliest of them with r²SCAN+rVV10. In r²SCAN+rVV10, at that k-point, the undistorted cell's lowest empty orbital is 93% on Mo and 7% on S, counting only what lies within spheres about the atoms, which would miss much of it if it is s-like.", "No self-trapped electron was found. From the likeliest starting structure it spread too far to count as localised in both functionals, even when the forces that it exerts on the atoms were artificially increased. So the trapping energy is given as 0. A large polaron, wider than the cell, isn't ruled out.", "The remaining notes are on the crystal's structure and ground state.", "At its size, the gap in r²SCAN+rVV10 is typically 20 to 40% too narrow, by our tests, and can be under half the real one."]}, "run_times": {"this_property": ["Our DFT code, r²SCAN single point, 2 runs (6 atoms): 5 s (98 k-points) and 7 s (432 k-points) on 4 vCPUs (AMD EPYC).", "Our DFT code, r²SCAN single point with band energies, 2 runs (6 atoms, 300 k-points): 6 s (bands at 13 k-points) and 13 s (bands at 124 k-points) on 4 vCPUs (AMD EPYC).", "Our DFT code, r²SCAN DFPT Γ-point phonons, permittivity and Born charges with their ground state (6 atoms, 300 k-points, further k-points of its own for the field's response): 24 s on 16 vCPUs (AMD EPYC).", "pydefect, finite-size charge corrections: 3 s on 4 vCPUs (AMD EPYC)."]}}